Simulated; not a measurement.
{"material": "amorphous Si₀.₈Nb₀.₂O₂.₁ on GaN", "family": "amorphous insulators on GaN and silicon carbide", "design": {"channel": "GaN", "host": "Si", "guest": "Nb", "share": 0.2, "nitrogen": 0}, "what": "one periodic stack of amorphous Si₀.₈Nb₀.₂O₂.₁ and GaN(0001), with two interfaces", "formula": "Ga120Nb8H18N120O93Si32", "method": "Quenched from the melt with the learned potential PET-MAD, and partly relaxed in r²SCAN with the channel's inner planes held. The barriers use this stack's line-up, HSE06 edges for the channel, and dielectric-dependent PBE0 edges for the vibrating glass. The channel is two mirrored halves, whose backs are capped with hydrogen and face each other across a gap.", "check_against_measurements": {"summary": "Barriers for holes were compared with 18 photoemission values from three groups, mostly of simple oxides on GaN. A change of insulator within one group's values was 0.63 eV off, against 1.03 eV for predicting no change, but among the metal oxides alone it was hardly better than predicting no change. Barriers for electrons failed the same check (1.6 eV off, no better than no change), and oxynitrides, the interface's own dipole and the other properties are unchecked.", "properties": {"barrier for holes": {"bar": "missed, with an error in a change of 0.63 eV, where 0.5 was allowed and predicting no change gives 1.03", "least_change_taken_as_resolved": "0.65 eV"}}, "failed": {"barrier for electrons": "an error in a change of 1.63 eV, against a bar of 0.50 and 1.60 for predicting no change"}}, "known_limit": "Against 12 measured cases on GaN and SiC, ten of this method's conduction edges were within about 0.8 eV, as often high as low. MgO's was about 3 eV too low, and that of an oxide of Al and Ti 1.5 eV too high. So a change in the barrier for electrons between insulators was no better than predicting none.", "caveats": ["By our own rule, a cell is partly crystallised if its cations' strongest Bragg peak is over half a perfect crystal's. Glassy ones have 0.15 to 0.4 of it, and some lie between.", "The hybrid's gaps of these glasses can miss those of real films by about 2 eV either way. Silica's is 9.9 eV against a measured 8.9 (Afanas'ev and Stesmans, 2000), and MgO's barriers on GaN are 2.3 eV for holes and 0.1 for electrons, against a measured 1.2 and 2.8 (Supardan and colleagues, 2019)."], "against_photoemission": "This very pair wasn't compared. In the check's SiO₂ on GaN, the barrier for holes is within 0.1 eV of the median of 2 series of measurements (whose values span 1.2 eV). This design may miss by another amount.", "quench_ps": 13.8, "partly_crystallised": false, "strongest_bragg_peak_of_the_cations": 0.172, "barriers_ev": {"electrons": 3.316, "holes": 1.058}, "r2scan_gap_at_one_k_point_ev": 1.714, "largest_force_left_ev_angstrom": 0.043, "structure_from_learned_potential": {"lattice_angstrom": [[9.567, 5.524, 0.0], [-9.567, 5.524, 0.0], [0.0, 0.0, 49.75]], "sites_fractional": [["Ga", 0.0086, 0.5104, 0.5645], ["Ga", 0.1726, 0.8329, 0.5579], ["Ga", 0.9999, 0.0043, 0.5582], ["Ga", 0.1729, 0.3402, 0.5646], ["Ga", 0.3436, 0.6721, 0.5657], ["Ga", 0.3388, 0.1693, 0.5645], ["Ga", 0.5167, 0.4974, 0.5626], ["Ga", 0.6686, 0.8347, 0.5642], ["Ga", 0.5056, 0.0024, 0.5625], ["Ga", 0.6662, 0.3429, 0.5656], ["Ga", 0.8386, 0.6737, 0.5627], ["Ga", 0.8393, 0.1649, 0.5667], ["N", 0.1763, 0.669, 0.5497], ["N", 0.3358, 0.0024, 0.5508], ["N", 0.1703, 0.1699, 0.5521], ["N", 0.3459, 0.504, 0.5528], ["N", 0.5037, 0.8351, 0.5505], ["N", 0.4993, 0.3272, 0.5487], ["N", 0.6711, 0.6716, 0.5501], ["N", 0.8336, 0.9998, 0.5494], ["N", 0.6756, 0.1755, 0.553], ["N", 0.8392, 0.5041, 0.5518], ["N", 0.008, 0.8397, 0.5505], ["N", 0.0026, 0.3379, 0.553], ["Ga", 0.168, 0.6652, 0.5107], ["Ga", 0.3352, 0.0021, 0.5111], ["Ga", 0.169, 0.1689, 0.5116], ["Ga", 0.3357, 0.5013, 0.5126], ["Ga", 0.5, 0.8328, 0.5118], ["Ga", 0.5006, 0.3329, 0.5107], ["Ga", 0.6665, 0.6676, 0.5114], ["Ga", 0.8313, 0.9998, 0.5107], ["Ga", 0.669, 0.1691, 0.5128], ["Ga", 0.8335, 0.4992, 0.5122], ["Ga", 0.9997, 0.8329, 0.5103], ["Ga", 0.9994, 0.3333, 0.5128], ["N", 0.0, 0.5, 0.4989], ["N", 0.1667, 0.8333, 0.4989], ["N", 0.0, 0.0, 0.4989], ["N", 0.1667, 0.3333, 0.4989], ["N", 0.3333, 0.6667, 0.4989], ["N", 0.3333, 0.1667, 0.4989], ["N", 0.5, 0.5, 0.4989], ["N", 0.6667, 0.8333, 0.4989], ["N", 0.5, 0.0, 0.4989], ["N", 0.6667, 0.3333, 0.4989], ["N", 0.8333, 0.6667, 0.4989], ["N", 0.8333, 0.1667, 0.4989], ["Ga", 0.0, 0.5, 0.4596], ["Ga", 0.1667, 0.8333, 0.4596], ["Ga", 0.0, 0.0, 0.4596], ["Ga", 0.1667, 0.3333, 0.4596], ["Ga", 0.3333, 0.6667, 0.4596], ["Ga", 0.3333, 0.1667, 0.4596], ["Ga", 0.5, 0.5, 0.4596], ["Ga", 0.6667, 0.8333, 0.4596], ["Ga", 0.5, 0.0, 0.4596], ["Ga", 0.6667, 0.3333, 0.4596], ["Ga", 0.8333, 0.6667, 0.4596], ["Ga", 0.8333, 0.1667, 0.4596], ["N", 0.1667, 0.6667, 0.4467], ["N", 0.3333, 1.0, 0.4467], ["N", 0.1667, 0.1667, 0.4467], ["N", 0.3333, 0.5, 0.4467], ["N", 0.5, 0.8333, 0.4467], ["N", 0.5, 0.3333, 0.4467], ["N", 0.6667, 0.6667, 0.4467], ["N", 0.8333, 1.0, 0.4467], ["N", 0.6667, 0.1667, 0.4467], ["N", 0.8333, 0.5, 0.4467], ["N", 0.0, 0.8333, 0.4467], ["N", 1.0, 0.3333, 0.4467], ["Ga", 0.1667, 0.6667, 0.4074], ["Ga", 0.3333, 1.0, 0.4074], ["Ga", 0.1667, 0.1667, 0.4074], ["Ga", 0.3333, 0.5, 0.4074], ["Ga", 0.5, 0.8333, 0.4074], ["Ga", 0.5, 0.3333, 0.4074], ["Ga", 0.6667, 0.6667, 0.4074], ["Ga", 0.8333, 1.0, 0.4074], ["Ga", 0.6667, 0.1667, 0.4074], ["Ga", 0.8333, 0.5, 0.4074], ["Ga", 0.0, 0.8333, 0.4074], ["Ga", 1.0, 0.3333, 0.4074], ["N", 0.0, 0.5, 0.3945], ["N", 0.1667, 0.8333, 0.3945], ["N", 0.0, 0.0, 0.3945], ["N", 0.1667, 0.3333, 0.3945], ["N", 0.3333, 0.6667, 0.3945], ["N", 0.3333, 0.1667, 0.3945], ["N", 0.5, 0.5, 0.3945], ["N", 0.6667, 0.8333, 0.3945], ["N", 0.5, 0.0, 0.3945], ["N", 0.6667, 0.3333, 0.3945], ["N", 0.8333, 0.6667, 0.3945], ["N", 0.8333, 0.1667, 0.3945], ["Ga", 0.0, 0.5, 0.3552], ["Ga", 0.1667, 0.8333, 0.3552], ["Ga", 0.0, 0.0, 0.3552], ["Ga", 0.1667, 0.3333, 0.3552], ["Ga", 0.3333, 0.6667, 0.3552], ["Ga", 0.3333, 0.1667, 0.3552], ["Ga", 0.5, 0.5, 0.3552], ["Ga", 0.6667, 0.8333, 0.3552], ["Ga", 0.5, 0.0, 0.3552], ["Ga", 0.6667, 0.3333, 0.3552], ["Ga", 0.8333, 0.6667, 0.3552], ["Ga", 0.8333, 0.1667, 0.3552], ["N", 0.1667, 0.6667, 0.3423], ["N", 0.3333, 1.0, 0.3423], ["N", 0.1667, 0.1667, 0.3423], ["N", 0.3333, 0.5, 0.3423], ["N", 0.5, 0.8333, 0.3423], ["N", 0.5, 0.3333, 0.3423], ["N", 0.6667, 0.6667, 0.3423], ["N", 0.8333, 1.0, 0.3423], ["N", 0.6667, 0.1667, 0.3423], ["N", 0.8333, 0.5, 0.3423], ["N", 0.0, 0.8333, 0.3423], ["N", 1.0, 0.3333, 0.3423], ["H", 0.3333, 1.0, 0.3218], ["H", 0.1667, 0.1667, 0.3218], ["H", 0.3333, 0.5, 0.3218], ["H", 0.5, 0.8333, 0.3218], ["H", 0.6667, 0.6667, 0.3218], ["H", 0.6667, 0.1667, 0.3218], ["H", 0.8333, 0.5, 0.3218], ["H", 0.0, 0.8333, 0.3218], ["H", 1.0, 0.3333, 0.3218], ["Ga", 0.9905, 0.4816, 0.0003], ["Ga", 0.1652, 0.8309, 0.0031], ["Ga", 0.0028, 0.0006, 0.9984], ["Ga", 0.1697, 0.3355, 0.0011], ["Ga", 0.3362, 0.6804, 0.9983], ["Ga", 0.3353, 0.1652, 0.9974], ["Ga", 0.4915, 0.4968, 0.0037], ["Ga", 0.668, 0.8287, 0.9975], ["Ga", 0.4993, 0.0074, 0.9987], ["Ga", 0.6597, 0.3358, 0.999], ["Ga", 0.8365, 0.6658, 0.005], ["Ga", 0.8403, 0.1824, 0.0003], ["N", 0.1579, 0.657, 0.0116], ["N", 0.3295, 0.9976, 0.0134], ["N", 0.1658, 0.1646, 0.0126], ["N", 0.3326, 0.5112, 0.0134], ["N", 0.5085, 0.8419, 0.0116], ["N", 0.4951, 0.3312, 0.0138], ["N", 0.6655, 0.6633, 0.0137], ["N", 0.8336, 0.0044, 0.0091], ["N", 0.671, 0.1728, 0.0124], ["N", 0.832, 0.4948, 0.0131], ["N", 0.0005, 0.8355, 0.0146], ["N", 0.0066, 0.3318, 0.0155], ["Ga", 0.1657, 0.6643, 0.0519], ["Ga", 0.3338, 0.0011, 0.0522], ["Ga", 0.1669, 0.1659, 0.0515], ["Ga", 0.3324, 0.5018, 0.0525], ["Ga", 0.5017, 0.835, 0.0513], ["Ga", 0.4991, 0.3317, 0.0525], ["Ga", 0.6659, 0.6667, 0.0529], ["Ga", 0.8336, 0.0007, 0.0509], ["Ga", 0.6672, 0.1672, 0.0518], ["Ga", 0.8329, 0.4978, 0.0526], ["Ga", 0.001, 0.8351, 0.0533], ["Ga", 0.0011, 0.3329, 0.0535], ["N", 0.0, 0.5, 0.0651], ["N", 0.1667, 0.8333, 0.0651], ["N", 0.0, 0.0, 0.0651], ["N", 0.1667, 0.3333, 0.0651], ["N", 0.3333, 0.6667, 0.0651], ["N", 0.3333, 0.1667, 0.0651], ["N", 0.5, 0.5, 0.0651], ["N", 0.6667, 0.8333, 0.0651], ["N", 0.5, 0.0, 0.0651], ["N", 0.6667, 0.3333, 0.0651], ["N", 0.8333, 0.6667, 0.0651], ["N", 0.8333, 0.1667, 0.0651], ["Ga", 0.0, 0.5, 0.1044], ["Ga", 0.1667, 0.8333, 0.1044], ["Ga", 0.0, 0.0, 0.1044], ["Ga", 0.1667, 0.3333, 0.1044], ["Ga", 0.3333, 0.6667, 0.1044], ["Ga", 0.3333, 0.1667, 0.1044], ["Ga", 0.5, 0.5, 0.1044], ["Ga", 0.6667, 0.8333, 0.1044], ["Ga", 0.5, 0.0, 0.1044], ["Ga", 0.6667, 0.3333, 0.1044], ["Ga", 0.8333, 0.6667, 0.1044], ["Ga", 0.8333, 0.1667, 0.1044], ["N", 0.1667, 0.6667, 0.1173], ["N", 0.3333, 1.0, 0.1173], ["N", 0.1667, 0.1667, 0.1173], ["N", 0.3333, 0.5, 0.1173], ["N", 0.5, 0.8333, 0.1173], ["N", 0.5, 0.3333, 0.1173], ["N", 0.6667, 0.6667, 0.1173], ["N", 0.8333, 1.0, 0.1173], ["N", 0.6667, 0.1667, 0.1173], ["N", 0.8333, 0.5, 0.1173], ["N", 0.0, 0.8333, 0.1173], ["N", 1.0, 0.3333, 0.1173], ["Ga", 0.1667, 0.6667, 0.1566], ["Ga", 0.3333, 1.0, 0.1566], ["Ga", 0.1667, 0.1667, 0.1566], ["Ga", 0.3333, 0.5, 0.1566], ["Ga", 0.5, 0.8333, 0.1566], ["Ga", 0.5, 0.3333, 0.1566], ["Ga", 0.6667, 0.6667, 0.1566], ["Ga", 0.8333, 1.0, 0.1566], ["Ga", 0.6667, 0.1667, 0.1566], ["Ga", 0.8333, 0.5, 0.1566], ["Ga", 0.0, 0.8333, 0.1566], ["Ga", 1.0, 0.3333, 0.1566], ["N", 0.0, 0.5, 0.1695], ["N", 0.1667, 0.8333, 0.1695], ["N", 0.0, 0.0, 0.1695], ["N", 0.1667, 0.3333, 0.1695], ["N", 0.3333, 0.6667, 0.1695], ["N", 0.3333, 0.1667, 0.1695], ["N", 0.5, 0.5, 0.1695], ["N", 0.6667, 0.8333, 0.1695], ["N", 0.5, 0.0, 0.1695], ["N", 0.6667, 0.3333, 0.1695], ["N", 0.8333, 0.6667, 0.1695], ["N", 0.8333, 0.1667, 0.1695], ["Ga", 0.0, 0.5, 0.2088], ["Ga", 0.1667, 0.8333, 0.2088], ["Ga", 0.0, 0.0, 0.2088], ["Ga", 0.1667, 0.3333, 0.2088], ["Ga", 0.3333, 0.6667, 0.2088], ["Ga", 0.3333, 0.1667, 0.2088], ["Ga", 0.5, 0.5, 0.2088], ["Ga", 0.6667, 0.8333, 0.2088], ["Ga", 0.5, 0.0, 0.2088], ["Ga", 0.6667, 0.3333, 0.2088], ["Ga", 0.8333, 0.6667, 0.2088], ["Ga", 0.8333, 0.1667, 0.2088], ["N", 0.1667, 0.6667, 0.2217], ["N", 0.3333, 1.0, 0.2217], ["N", 0.1667, 0.1667, 0.2217], ["N", 0.3333, 0.5, 0.2217], ["N", 0.5, 0.8333, 0.2217], ["N", 0.5, 0.3333, 0.2217], ["N", 0.6667, 0.6667, 0.2217], ["N", 0.8333, 1.0, 0.2217], ["N", 0.6667, 0.1667, 0.2217], ["N", 0.8333, 0.5, 0.2217], ["N", 0.0, 0.8333, 0.2217], ["N", 1.0, 0.3333, 0.2217], ["H", 0.3333, 1.0, 0.2422], ["H", 0.1667, 0.1667, 0.2422], ["H", 0.3333, 0.5, 0.2422], ["H", 0.5, 0.8333, 0.2422], ["H", 0.6667, 0.6667, 0.2422], ["H", 0.6667, 0.1667, 0.2422], ["H", 0.8333, 0.5, 0.2422], ["H", 0.0, 0.8333, 0.2422], ["H", 1.0, 0.3333, 0.2422], ["O", 0.9025, 0.4675, 0.9248], ["Si", 0.2432, 0.4669, 0.8444], ["O", 0.5274, 0.2082, 0.757], ["O", 0.9023, 0.3375, 0.9703], ["O", 0.4494, 0.3442, 0.6459], ["O", 0.1878, 0.3647, 0.9648], ["O", 0.8571, 0.9918, 0.8922], ["O", 0.1455, 0.8259, 0.9647], ["O", 0.6997, 0.6261, 0.7288], ["O", 0.7835, 0.2831, 0.7168], ["O", 0.3573, 0.7836, 0.9666], ["O", 0.4906, 0.1322, 0.6413], ["Si", 0.7992, 0.2119, 0.7442], ["O", 0.6487, 0.4978, 0.682], ["O", 0.2265, 0.8523, 0.6259], ["O", 0.6422, 0.385, 0.9622], ["O", 0.3716, 0.2881, 0.7892], ["Si", 0.0563, 0.7839, 0.8663], ["O", 0.6884, 0.8011, 0.8567], ["Si", 0.1058, 0.6337, 0.8201], ["Si", 0.8319, 0.3661, 0.7996], ["O", 0.7029, 0.2507, 0.6105], ["O", 0.4121, 0.4094, 0.7416], ["Si", 0.1885, 0.9288, 0.6501], ["O", 0.111, 0.1858, 0.9003], ["O", 0.9712, 0.1359, 0.7919], ["O", 0.6622, 0.6045, 0.9165], ["Si", 0.0518, 0.2085, 0.7643], ["Si", 0.1008, 0.3503, 0.6272], ["Si", 0.8629, 0.3159, 0.9374], ["O", 0.1621, 0.1595, 0.7532], ["Si", 0.5279, 0.9134, 0.7385], ["Si", 0.9955, 0.813, 0.9534], ["O", 0.6768, 0.3429, 0.8055], ["O", 0.0218, 0.6411, 0.883], ["Nb", 0.5302, 0.6156, 0.7421], ["O", 0.9603, 0.3626, 0.6225], ["O", 0.3299, 0.7217, 0.6729], ["O", 0.8292, 0.3174, 0.7689], ["O", 0.1537, 0.546, 0.8398], ["O", 0.5408, 0.6376, 0.7762], ["Si", 0.9176, 0.8998, 0.666], ["O", 0.386, 0.2052, 0.5993], ["O", 0.6301, 0.4684, 0.5904], ["O", 0.8423, 0.9354, 0.6419], ["O", 0.3996, 0.0213, 0.8011], ["O", 0.6676, 0.8434, 0.6003], ["Si", 0.0366, 0.6161, 0.6901], ["O", 0.2368, 0.0881, 0.6421], ["O", 0.4948, 0.0793, 0.8721], ["Nb", 0.4946, 0.2145, 0.7902], ["O", 0.9488, 0.2292, 0.8671], ["O", 0.4904, 0.1187, 0.9712], ["Si", 0.0521, 0.1945, 0.6771], ["Si", 0.8487, 0.8995, 0.8657], ["O", 0.443, 0.9223, 0.7124], ["O", 0.924, 0.0087, 0.8408], ["Si", 0.7385, 0.5782, 0.6136], ["O", 0.1972, 0.4967, 0.6438], ["O", 0.9836, 0.7511, 0.9238], ["O", 0.6689, 0.0279, 0.6361], ["Si", 0.5668, 0.2272, 0.9463], ["O", 0.898, 0.6088, 0.7015], ["Si", 0.5821, 0.0926, 0.6219], ["O", 0.8051, 0.7757, 0.6848], ["Si", 0.8747, 0.3154, 0.6901], ["O", 0.9649, 0.5216, 0.8041], ["O", 0.1594, 0.658, 0.9296], ["O", 0.1586, 0.3174, 0.8287], ["O", 0.9272, 0.2358, 0.9209], ["O", 0.8573, 0.6728, 0.967], ["O", 0.3445, 0.5803, 0.7191], ["Si", 0.7636, 0.9758, 0.6193], ["O", 0.1664, 0.7258, 0.7085], ["O", 0.2344, 0.7343, 0.8005], ["O", 0.4539, 0.5545, 0.6709], ["Si", 0.3866, 0.87, 0.7946], ["Si", 0.3142, 0.3496, 0.9523], ["Nb", 0.5103, 0.7566, 0.8429], ["Si", 0.764, 0.6291, 0.6998], ["O", 0.6976, 0.2082, 0.9372], ["O", 0.3394, 0.2253, 0.8788], ["O", 0.1867, 0.329, 0.6901], ["O", 0.665, 0.7628, 0.9626], ["O", 0.9389, 0.1968, 0.7423], ["O", 0.025, 0.4623, 0.6946], ["O", 0.6444, 0.6035, 0.635], ["Si", 0.0146, 0.6237, 0.9147], ["O", 0.0525, 0.5996, 0.5982], ["O", 0.4192, 0.7754, 0.8687], ["O", 0.8519, 0.7159, 0.5983], ["O", 0.1791, 0.3517, 0.6004], ["O", 0.324, 0.683, 0.602], ["O", 0.812, 0.5004, 0.6278], ["Si", 0.9564, 0.1614, 0.8954], ["O", 0.4634, 0.4867, 0.9653], ["O", 0.4195, 0.8627, 0.7634], ["O", 0.3401, 0.3812, 0.9208], ["O", 0.9947, 0.9507, 0.9623], ["Nb", 0.3676, 0.072, 0.8925], ["O", 0.3109, 0.2119, 0.9634], ["Si", 0.549, 0.4957, 0.6584], ["O", 0.0184, 0.0384, 0.6838], ["Nb", 0.2897, 0.5313, 0.6854], ["O", 0.871, 0.1051, 0.5996], ["O", 0.1848, 0.3679, 0.7709], ["O", 0.2618, 0.427, 0.8748], ["Nb", 0.658, 0.5975, 0.9504], ["O", 0.3367, 0.9336, 0.924], ["O", 0.8501, 0.2598, 0.8197], ["Si", 0.2682, 0.3058, 0.8924], ["Si", 0.3131, 0.831, 0.693], ["O", 0.0703, 0.2179, 0.6449], ["O", 0.7932, 0.3251, 0.6637], ["O", 0.9104, 0.1941, 0.6851], ["Si", 0.8205, 0.3614, 0.6321], ["O", 0.6632, 0.0602, 0.7468], ["O", 0.9233, 0.8076, 0.8688], ["O", 0.0694, 0.7387, 0.836], ["O", 0.2776, 0.934, 0.6761], ["Nb", 0.182, 0.6612, 0.6257], ["Si", 0.266, 0.806, 0.9438], ["Si", 0.3917, 0.1954, 0.6313], ["O", 0.4769, 0.2149, 0.9209], ["O", 0.0214, 0.8501, 0.6539], ["Nb", 0.9671, 0.1882, 0.8291], ["O", 0.1937, 0.9201, 0.8769], ["O", 0.3992, 0.5655, 0.8326], ["Si", 0.2964, 0.3133, 0.763], ["O", 0.0627, 0.6369, 0.658], ["O", 0.4906, 0.996, 0.5981], ["O", 0.5037, 0.8634, 0.8135], ["O", 0.5785, 0.804, 0.7316]]}, "structure_after_r2scan": {"lattice_angstrom": [[9.567, 5.524, 0.0], [-9.567, 5.524, 0.0], [0.0, 0.0, 49.75]], "sites_fractional": [["Ga", 0.0065, 0.5089, 0.565], ["Ga", 0.1713, 0.8316, 0.5594], ["Ga", 0.9984, 0.0031, 0.5592], ["Ga", 0.1701, 0.3387, 0.565], ["Ga", 0.3412, 0.6715, 0.5665], ["Ga", 0.3368, 0.1682, 0.5643], ["Ga", 0.514, 0.4961, 0.5632], ["Ga", 0.6668, 0.8338, 0.5643], ["Ga", 0.5033, 0.0012, 0.5625], ["Ga", 0.6641, 0.3408, 0.5667], ["Ga", 0.8356, 0.6721, 0.5635], ["Ga", 0.8372, 0.1633, 0.5666], ["N", 0.1743, 0.668, 0.55], ["N", 0.3333, 0.0011, 0.5506], ["N", 0.1682, 0.1692, 0.552], ["N", 0.3435, 0.5032, 0.5532], ["N", 0.5013, 0.8339, 0.5506], ["N", 0.4989, 0.3266, 0.5489], ["N", 0.6691, 0.6706, 0.5501], ["N", 0.8326, 0.9986, 0.5494], ["N", 0.6736, 0.1738, 0.5529], ["N", 0.8366, 0.5028, 0.5522], ["N", 0.0062, 0.838, 0.551], ["N", 0.0003, 0.3366, 0.5527], ["Ga", 0.168, 0.6654, 0.5112], ["Ga", 0.3344, 0.0014, 0.5113], ["Ga", 0.1685, 0.1686, 0.5119], ["Ga", 0.3357, 0.5014, 0.513], ["Ga", 0.4996, 0.8325, 0.512], ["Ga", 0.5007, 0.3328, 0.5111], ["Ga", 0.6663, 0.6675, 0.5117], ["Ga", 0.8313, 0.9997, 0.511], ["Ga", 0.6687, 0.1691, 0.513], ["Ga", 0.8331, 0.499, 0.5127], ["Ga", 0.9998, 0.8329, 0.5109], ["Ga", 0.9991, 0.3334, 0.5129], ["N", 0.0, 0.5, 0.4989], ["N", 0.1667, 0.8333, 0.4989], ["N", 0.0, 0.0, 0.4989], ["N", 0.1667, 0.3333, 0.4989], ["N", 0.3333, 0.6667, 0.4989], ["N", 0.3333, 0.1667, 0.4989], ["N", 0.5, 0.5, 0.4989], ["N", 0.6667, 0.8333, 0.4989], ["N", 0.5, 0.0, 0.4989], ["N", 0.6667, 0.3333, 0.4989], ["N", 0.8333, 0.6667, 0.4989], ["N", 0.8333, 0.1667, 0.4989], ["Ga", 0.0, 0.5, 0.4596], ["Ga", 0.1667, 0.8333, 0.4596], ["Ga", 0.0, 0.0, 0.4596], ["Ga", 0.1667, 0.3333, 0.4596], ["Ga", 0.3333, 0.6667, 0.4596], ["Ga", 0.3333, 0.1667, 0.4596], ["Ga", 0.5, 0.5, 0.4596], ["Ga", 0.6667, 0.8333, 0.4596], ["Ga", 0.5, 0.0, 0.4596], ["Ga", 0.6667, 0.3333, 0.4596], ["Ga", 0.8333, 0.6667, 0.4596], ["Ga", 0.8333, 0.1667, 0.4596], ["N", 0.1667, 0.6667, 0.4467], ["N", 0.3333, 1.0, 0.4467], ["N", 0.1667, 0.1667, 0.4467], ["N", 0.3333, 0.5, 0.4467], ["N", 0.5, 0.8333, 0.4467], ["N", 0.5, 0.3333, 0.4467], ["N", 0.6667, 0.6667, 0.4467], ["N", 0.8333, 1.0, 0.4467], ["N", 0.6667, 0.1667, 0.4467], ["N", 0.8333, 0.5, 0.4467], ["N", 0.0, 0.8333, 0.4467], ["N", 1.0, 0.3333, 0.4467], ["Ga", 0.1667, 0.6667, 0.4074], ["Ga", 0.3333, 1.0, 0.4074], ["Ga", 0.1667, 0.1667, 0.4074], ["Ga", 0.3333, 0.5, 0.4074], ["Ga", 0.5, 0.8333, 0.4074], ["Ga", 0.5, 0.3333, 0.4074], ["Ga", 0.6667, 0.6667, 0.4074], ["Ga", 0.8333, 1.0, 0.4074], ["Ga", 0.6667, 0.1667, 0.4074], ["Ga", 0.8333, 0.5, 0.4074], ["Ga", 0.0, 0.8333, 0.4074], ["Ga", 1.0, 0.3333, 0.4074], ["N", 0.0, 0.5, 0.3945], ["N", 0.1667, 0.8333, 0.3945], ["N", 0.0, 0.0, 0.3945], ["N", 0.1667, 0.3333, 0.3945], ["N", 0.3333, 0.6667, 0.3945], ["N", 0.3333, 0.1667, 0.3945], ["N", 0.5, 0.5, 0.3945], ["N", 0.6667, 0.8333, 0.3945], ["N", 0.5, 0.0, 0.3945], ["N", 0.6667, 0.3333, 0.3945], ["N", 0.8333, 0.6667, 0.3945], ["N", 0.8333, 0.1667, 0.3945], ["Ga", 0.0, 0.5, 0.3552], ["Ga", 0.1667, 0.8333, 0.3552], ["Ga", 0.0, 0.0, 0.3552], ["Ga", 0.1667, 0.3333, 0.3552], ["Ga", 0.3333, 0.6667, 0.3552], ["Ga", 0.3333, 0.1667, 0.3552], ["Ga", 0.5, 0.5, 0.3552], ["Ga", 0.6667, 0.8333, 0.3552], ["Ga", 0.5, 0.0, 0.3552], ["Ga", 0.6667, 0.3333, 0.3552], ["Ga", 0.8333, 0.6667, 0.3552], ["Ga", 0.8333, 0.1667, 0.3552], ["N", 0.1667, 0.6667, 0.3423], ["N", 0.3333, 1.0, 0.3423], ["N", 0.1667, 0.1667, 0.3423], ["N", 0.3333, 0.5, 0.3423], ["N", 0.5, 0.8333, 0.3423], ["N", 0.5, 0.3333, 0.3423], ["N", 0.6667, 0.6667, 0.3423], ["N", 0.8333, 1.0, 0.3423], ["N", 0.6667, 0.1667, 0.3423], ["N", 0.8333, 0.5, 0.3423], ["N", 0.0, 0.8333, 0.3423], ["N", 1.0, 0.3333, 0.3423], ["H", 0.3333, 1.0, 0.3218], ["H", 0.1667, 0.1667, 0.3218], ["H", 0.3333, 0.5, 0.3218], ["H", 0.5, 0.8333, 0.3218], ["H", 0.6667, 0.6667, 0.3218], ["H", 0.6667, 0.1667, 0.3218], ["H", 0.8333, 0.5, 0.3218], ["H", 0.0, 0.8333, 0.3218], ["H", 1.0, 0.3333, 0.3218], ["Ga", 0.988, 0.4803, 0.0002], ["Ga", 0.1627, 0.8291, 0.0029], ["Ga", 0.0013, 0.9996, 0.9982], ["Ga", 0.167, 0.3343, 0.0011], ["Ga", 0.3338, 0.6792, 0.9981], ["Ga", 0.3339, 0.1648, 0.9971], ["Ga", 0.4886, 0.4952, 0.0031], ["Ga", 0.6655, 0.8278, 0.9973], ["Ga", 0.4967, 0.0074, 0.9986], ["Ga", 0.6568, 0.3335, 0.9983], ["Ga", 0.8339, 0.6644, 0.0047], ["Ga", 0.8381, 0.1814, 0.9998], ["N", 0.1563, 0.6561, 0.0118], ["N", 0.3269, 0.9962, 0.0133], ["N", 0.1639, 0.1639, 0.0126], ["N", 0.3308, 0.5103, 0.0133], ["N", 0.506, 0.8412, 0.0115], ["N", 0.4936, 0.3309, 0.0136], ["N", 0.6631, 0.6619, 0.0136], ["N", 0.832, 0.0032, 0.0091], ["N", 0.6689, 0.1718, 0.0124], ["N", 0.8296, 0.4934, 0.0129], ["N", 0.9985, 0.8341, 0.0145], ["N", 0.004, 0.3309, 0.0155], ["Ga", 0.1654, 0.6642, 0.0518], ["Ga", 0.3333, 0.001, 0.0521], ["Ga", 0.1665, 0.1658, 0.0514], ["Ga", 0.3323, 0.5017, 0.0523], ["Ga", 0.5014, 0.835, 0.0511], ["Ga", 0.4989, 0.3319, 0.0522], ["Ga", 0.6654, 0.6663, 0.0527], ["Ga", 0.8334, 0.0008, 0.0506], ["Ga", 0.667, 0.1673, 0.0516], ["Ga", 0.8325, 0.4976, 0.0523], ["Ga", 0.0007, 0.835, 0.0531], ["Ga", 0.0009, 0.3328, 0.0534], ["N", 0.0, 0.5, 0.0651], ["N", 0.1667, 0.8333, 0.0651], ["N", 0.0, 0.0, 0.0651], ["N", 0.1667, 0.3333, 0.0651], ["N", 0.3333, 0.6667, 0.0651], ["N", 0.3333, 0.1667, 0.0651], ["N", 0.5, 0.5, 0.0651], ["N", 0.6667, 0.8333, 0.0651], ["N", 0.5, 0.0, 0.0651], ["N", 0.6667, 0.3333, 0.0651], ["N", 0.8333, 0.6667, 0.0651], ["N", 0.8333, 0.1667, 0.0651], ["Ga", 0.0, 0.5, 0.1044], ["Ga", 0.1667, 0.8333, 0.1044], ["Ga", 0.0, 0.0, 0.1044], ["Ga", 0.1667, 0.3333, 0.1044], ["Ga", 0.3333, 0.6667, 0.1044], ["Ga", 0.3333, 0.1667, 0.1044], ["Ga", 0.5, 0.5, 0.1044], ["Ga", 0.6667, 0.8333, 0.1044], ["Ga", 0.5, 0.0, 0.1044], ["Ga", 0.6667, 0.3333, 0.1044], ["Ga", 0.8333, 0.6667, 0.1044], ["Ga", 0.8333, 0.1667, 0.1044], ["N", 0.1667, 0.6667, 0.1173], ["N", 0.3333, 1.0, 0.1173], ["N", 0.1667, 0.1667, 0.1173], ["N", 0.3333, 0.5, 0.1173], ["N", 0.5, 0.8333, 0.1173], ["N", 0.5, 0.3333, 0.1173], ["N", 0.6667, 0.6667, 0.1173], ["N", 0.8333, 1.0, 0.1173], ["N", 0.6667, 0.1667, 0.1173], ["N", 0.8333, 0.5, 0.1173], ["N", 0.0, 0.8333, 0.1173], ["N", 1.0, 0.3333, 0.1173], ["Ga", 0.1667, 0.6667, 0.1566], ["Ga", 0.3333, 1.0, 0.1566], ["Ga", 0.1667, 0.1667, 0.1566], ["Ga", 0.3333, 0.5, 0.1566], ["Ga", 0.5, 0.8333, 0.1566], ["Ga", 0.5, 0.3333, 0.1566], ["Ga", 0.6667, 0.6667, 0.1566], ["Ga", 0.8333, 1.0, 0.1566], ["Ga", 0.6667, 0.1667, 0.1566], ["Ga", 0.8333, 0.5, 0.1566], ["Ga", 0.0, 0.8333, 0.1566], ["Ga", 1.0, 0.3333, 0.1566], ["N", 0.0, 0.5, 0.1695], ["N", 0.1667, 0.8333, 0.1695], ["N", 0.0, 0.0, 0.1695], ["N", 0.1667, 0.3333, 0.1695], ["N", 0.3333, 0.6667, 0.1695], ["N", 0.3333, 0.1667, 0.1695], ["N", 0.5, 0.5, 0.1695], ["N", 0.6667, 0.8333, 0.1695], ["N", 0.5, 0.0, 0.1695], ["N", 0.6667, 0.3333, 0.1695], ["N", 0.8333, 0.6667, 0.1695], ["N", 0.8333, 0.1667, 0.1695], ["Ga", 0.0, 0.5, 0.2088], ["Ga", 0.1667, 0.8333, 0.2088], ["Ga", 0.0, 0.0, 0.2088], ["Ga", 0.1667, 0.3333, 0.2088], ["Ga", 0.3333, 0.6667, 0.2088], ["Ga", 0.3333, 0.1667, 0.2088], ["Ga", 0.5, 0.5, 0.2088], ["Ga", 0.6667, 0.8333, 0.2088], ["Ga", 0.5, 0.0, 0.2088], ["Ga", 0.6667, 0.3333, 0.2088], ["Ga", 0.8333, 0.6667, 0.2088], ["Ga", 0.8333, 0.1667, 0.2088], ["N", 0.1667, 0.6667, 0.2217], ["N", 0.3333, 1.0, 0.2217], ["N", 0.1667, 0.1667, 0.2217], ["N", 0.3333, 0.5, 0.2217], ["N", 0.5, 0.8333, 0.2217], ["N", 0.5, 0.3333, 0.2217], ["N", 0.6667, 0.6667, 0.2217], ["N", 0.8333, 1.0, 0.2217], ["N", 0.6667, 0.1667, 0.2217], ["N", 0.8333, 0.5, 0.2217], ["N", 0.0, 0.8333, 0.2217], ["N", 1.0, 0.3333, 0.2217], ["H", 0.3333, 1.0, 0.2422], ["H", 0.1667, 0.1667, 0.2422], ["H", 0.3333, 0.5, 0.2422], ["H", 0.5, 0.8333, 0.2422], ["H", 0.6667, 0.6667, 0.2422], ["H", 0.6667, 0.1667, 0.2422], ["H", 0.8333, 0.5, 0.2422], ["H", 0.0, 0.8333, 0.2422], ["H", 1.0, 0.3333, 0.2422], ["O", 0.8999, 0.4631, 0.9252], ["Si", 0.2196, 0.4528, 0.8442], ["O", 0.5039, 0.192, 0.7579], ["O", 0.894, 0.3295, 0.9702], ["O", 0.4359, 0.3442, 0.6452], ["O", 0.1816, 0.3651, 0.965], ["O", 0.8397, 0.9786, 0.8926], ["O", 0.1387, 0.8189, 0.9648], ["O", 0.6829, 0.6198, 0.7289], ["O", 0.7703, 0.2826, 0.7169], ["O", 0.3517, 0.7807, 0.9665], ["O", 0.4786, 0.1318, 0.6411], ["Si", 0.7824, 0.2075, 0.7443], ["O", 0.6316, 0.4945, 0.6818], ["O", 0.2133, 0.8512, 0.6258], ["O", 0.6381, 0.3872, 0.9618], ["O", 0.3492, 0.2773, 0.7893], ["Si", 0.0423, 0.7774, 0.8662], ["O", 0.664, 0.7811, 0.8587], ["Si", 0.0852, 0.6226, 0.82], ["Si", 0.8083, 0.3551, 0.8003], ["O", 0.6899, 0.254, 0.6098], ["O", 0.3914, 0.4036, 0.7418], ["Si", 0.1748, 0.927, 0.6501], ["O", 0.0951, 0.1728, 0.9008], ["O", 0.9492, 0.1263, 0.7916], ["O", 0.6567, 0.605, 0.9163], ["Si", 0.0326, 0.2019, 0.7644], ["Si", 0.0866, 0.3472, 0.6273], ["Si", 0.8549, 0.3092, 0.9372], ["O", 0.1423, 0.1532, 0.7529], ["Si", 0.5112, 0.9069, 0.739], ["Si", 0.9909, 0.8098, 0.9532], ["O", 0.6524, 0.3299, 0.806], ["O", 0.0093, 0.6342, 0.8828], ["Nb", 0.5135, 0.6088, 0.743], ["O", 0.944, 0.3553, 0.6221], ["O", 0.3124, 0.7191, 0.6724], ["O", 0.8082, 0.3084, 0.7695], ["O", 0.1317, 0.5334, 0.8396], ["O", 0.5257, 0.6295, 0.777], ["Si", 0.9032, 0.8967, 0.6665], ["O", 0.3752, 0.2057, 0.5992], ["O", 0.624, 0.4692, 0.5908], ["O", 0.8275, 0.9329, 0.6425], ["O", 0.376, 0.0079, 0.8021], ["O", 0.6575, 0.8435, 0.6002], ["Si", 0.0201, 0.6119, 0.6896], ["O", 0.2237, 0.086, 0.6416], ["O", 0.4807, 0.073, 0.8725], ["Nb", 0.4699, 0.2011, 0.7909], ["O", 0.9312, 0.2165, 0.8673], ["O", 0.4885, 0.1243, 0.9718], ["Si", 0.0368, 0.1911, 0.6773], ["Si", 0.8259, 0.8848, 0.8659], ["O", 0.425, 0.9145, 0.7129], ["O", 0.8918, 0.9916, 0.8403], ["Si", 0.7287, 0.5795, 0.6144], ["O", 0.1816, 0.4933, 0.6438], ["O", 0.978, 0.7459, 0.9239], ["O", 0.6597, 0.0314, 0.6354], ["Si", 0.5597, 0.2285, 0.9458], ["O", 0.8801, 0.6013, 0.7008], ["Si", 0.5712, 0.0945, 0.6216], ["O", 0.7907, 0.7715, 0.685], ["Si", 0.8597, 0.3115, 0.6901], ["O", 0.9405, 0.5114, 0.8048], ["O", 0.1561, 0.6562, 0.9287], ["O", 0.1352, 0.3029, 0.8287], ["O", 0.913, 0.2228, 0.9213], ["O", 0.8519, 0.6719, 0.967], ["O", 0.3264, 0.5769, 0.7195], ["Si", 0.7531, 0.975, 0.6195], ["O", 0.1487, 0.7217, 0.7081], ["O", 0.213, 0.7203, 0.7999], ["O", 0.4346, 0.5498, 0.6708], ["Si", 0.366, 0.8582, 0.7954], ["Si", 0.3065, 0.3484, 0.9519], ["Nb", 0.4877, 0.7393, 0.8436], ["Si", 0.7471, 0.6242, 0.6999], ["O", 0.6886, 0.2074, 0.9367], ["O", 0.3246, 0.219, 0.8787], ["O", 0.1703, 0.3252, 0.6904], ["O", 0.6601, 0.7628, 0.9625], ["O", 0.9232, 0.1949, 0.742], ["O", 0.0118, 0.459, 0.6937], ["O", 0.6312, 0.6029, 0.6351], ["Si", 0.0091, 0.619, 0.9144], ["O", 0.0459, 0.5952, 0.5986], ["O", 0.3924, 0.7532, 0.8691], ["O", 0.8426, 0.7168, 0.5988], ["O", 0.1663, 0.3502, 0.6005], ["O", 0.3183, 0.6849, 0.6024], ["O", 0.8028, 0.5019, 0.6282], ["Si", 0.9403, 0.1481, 0.8953], ["O", 0.4571, 0.4851, 0.9648], ["O", 0.4055, 0.8569, 0.7642], ["O", 0.3251, 0.3754, 0.9204], ["O", 0.9934, 0.949, 0.9622], ["Nb", 0.354, 0.067, 0.8926], ["O", 0.3036, 0.2116, 0.9635], ["Si", 0.5327, 0.4949, 0.6584], ["O", 0.0045, 0.0355, 0.684], ["Nb", 0.2709, 0.527, 0.6862], ["O", 0.863, 0.1019, 0.5995], ["O", 0.1653, 0.3604, 0.7714], ["O", 0.2373, 0.4139, 0.8749], ["Nb", 0.6522, 0.597, 0.9501], ["O", 0.3297, 0.9339, 0.9248], ["O", 0.8274, 0.2484, 0.8202], ["Si", 0.2499, 0.2964, 0.8923], ["Si", 0.2965, 0.8275, 0.6931], ["O", 0.0568, 0.2149, 0.645], ["O", 0.7789, 0.3221, 0.6635], ["O", 0.8938, 0.1895, 0.6847], ["Si", 0.8091, 0.3617, 0.6322], ["O", 0.6479, 0.0549, 0.7459], ["O", 0.9084, 0.7999, 0.8689], ["O", 0.0561, 0.7329, 0.836], ["O", 0.2636, 0.9325, 0.6761], ["Nb", 0.1751, 0.6617, 0.6264], ["Si", 0.2605, 0.8027, 0.9436], ["Si", 0.3792, 0.1944, 0.6313], ["O", 0.4661, 0.2138, 0.921], ["O", 0.0075, 0.8492, 0.6536], ["Nb", 0.9431, 0.1741, 0.8289], ["O", 0.1793, 0.9128, 0.8775], ["O", 0.3765, 0.5493, 0.8326], ["Si", 0.2763, 0.3056, 0.7633], ["O", 0.0487, 0.6351, 0.6575], ["O", 0.4796, 0.9977, 0.5978], ["O", 0.4804, 0.8484, 0.8146], ["O", 0.5616, 0.797, 0.7323]]}, "definitions": "The barrier for holes is the channel's valence edge less the insulator's, and that for electrons is the insulator's conduction edge less the channel's. By our own rule, the glass's valence edge passes over one filled level for every 20 anions, which in oxides usually puts it 0.2 to 0.7 eV under the highest, and with nitrogen can put it further. Its conduction edge passes over up to as many empty levels that are spread over fewer than ten atoms.", "run_times": ["r²SCAN and HSE06 on the channel's crystal (4 atoms): 11 s on 16 vCPUs (Intel Xeon).", "melt, quench and vibrations of the glass with PET-MAD, 6 runs (124 atoms): 2,899 to 3,081 s each on 4 vCPUs (AMD EPYC).", "r²SCAN relaxation of the glass in the DFT code, 6 runs (124 atoms): 140 to 520 s each on 16 vCPUs (AMD EPYC, Intel Xeon).", "levels of the glass in the DFT code, once with HSE06 and twice with dielectric-dependent PBE0, 6 runs (124 atoms): 265 to 949 s each on 16 vCPUs (AMD EPYC, Intel Xeon).", "melt and quench of the insulator on the channel with PET-MAD, 10 runs (301 atoms): 733 to 3,755 s each on 16 vCPUs (AMD EPYC, Intel Xeon).", "r²SCAN relaxation of the stack in the DFT code, 10 runs (391 atoms): 423 to 1,255 s each on 16 vCPUs (AMD EPYC, Intel Xeon)."]}